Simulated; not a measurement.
{"film": "amorphous In–Ga–Sn–Zn oxide (In:Ga:Sn:Zn = 2:1:1:2)", "defect": "one added H", "series": "Added H atoms in amorphous In–Ga–Sn–Zn oxide (In:Ga:Sn:Zn = 2:1:1:2), from site to site", "method": "Plane-wave PAW DFT in our DFT code, at the one k-point (¼, ¼, ¼) and at the film's own fixed lattice. r²SCAN found the structures, with the middle of a smooth cutoff at 330 eV in the searches and then at 540 eV. HSE06, DD-PBE0 and HISS are single points at those structures, at 510 eV. DD-PBE0 has 1/ε∞ = 0.259 of exact exchange, by the film's calculated ε∞, and HISS is a double range-separated hybrid. An even number of electrons was relaxed without spin, and then tested for a lower magnetic state in r²SCAN, but in the hybrids only at saddles with a narrow gap. \"HSE06, relaxed\" is no single point, but has each structure converged again in HSE06. At each charge DFT relaxed starting structures about the site, and for a full shell that stayed there a learned potential proposed more. The lowest form at the site was taken, which needn't be the lowest in the cell. Where hops were searched, it then settled, step by step, into any lower minimum that it reaches with its electrons kept, either over less than 0.2 eV or, if that minimum is no hop away, by a way no higher than its lowest hop. Values are for the settled form unless they say otherwise. H was searched throughout one sphere, of radius 3.5 Å about an O, so its forms lie at different places. At +1 it's a hydroxyl. At −1 it was searched as H⁻ on metal, and separately as a hydroxyl beside two electrons that metals trap within 4.2 Å of the H, and a level takes the lower of those in each method unless it says otherwise. That second search mostly began by drawing two metals together as the O between them made way, or by making room for a lone pair on any Sn, Sb or Ge. It had no learned potential, hops or settling, so how fast its form arises is unknown, and charge 0 wasn't started from it. A hop moves an O or H by over 1.5 Å to another site, or changes what an H is bonded to. It keeps any trapped electrons at every minimum and saddle on its way, and in r²SCAN has a barrier back of at least 0.15 eV. Its barrier is r²SCAN's highest saddle over the start, with no zero-point energy or correction for images. Where it has several, those within 0.1 eV of that one were tested too, and some lower ones, as where its prefactor is large. Its rate adds the waiting time over any of them that lengthens the wait by a quarter or more in some method. An untested one may still be the slowest. A rate is along that one way, and counts no time in any minimum but the start. A hop's end may fall further. A single hop may be undone, so these aren't the activation energies of diffusion. Climbing-image nudged elastic bands (NEBs) ran towards the likeliest neighbouring minima. A saddle was sought at each hump, and any that converged was relaxed down both sides, until saddles, or NEBs with no hump, joined the two ends, or a few rounds had run. The lowest hops found are given, with each sort of end in turn. Rates are from harmonic transition-state theory with quantum modes and no thermal expansion, times Skodje and Truhlar's tunnelling factor for a parabolic barrier. A prefactor is one saddle's rate divided by exp(−barrier/kT), so it includes the zero-point energy, which the barrier leaves out. Every method's rate has r²SCAN's prefactor, in which any other mode within 15 cm⁻¹ of zero counts as 15. The modes are the whole cell's, at the lower cutoff. Structures and charges are r²SCAN's. A metal counts as bonded to O and to H within 2.65 and 2.45 Å for In, 2.35 and 2.2 Å for Ga, 2.6 and 2.35 Å for Sn and 2.5 and 2.25 Å for Zn. A bond to O is broken or made if it passes that by 0.15 Å on both sides. Coordinates are in Å from the O, the vacant site, the H or the middle of two H.", "film's_making": "The film is modelled by 6 cubic and periodic cells of 145 atoms, with no surface and no hydrogen of their own. They're fully oxidised (In at +3, Ga at +3, Sn at +4, Zn at +2), so no cation dopes them, and they have no carriers. A learned potential cooled each from a melt, at 30 K/ps from 1,900 to 700 K, at no pressure. Its cations began mixed at random, and cells so small can't show whether they would separate. 1 more of this film's cells was dropped for beginning to crystallise. r²SCAN relaxed the cells to zero pressure, though a cube keeps a shear stress, mostly of 1 to 2 GPa, and aged them: it put a vacancy (neutral, and +2) or a proton at each O, or a hydride beside each metal atom, relaxed, undid that and relaxed again, and kept forms that were over 0.04 eV lower with no O–O or metal–metal bond. A wider search can still find lower ones. A sputtered or ALD film isn't made so, and its structure may differ.", "known_errors": "A random sample of defects was repeated, across some tens of amorphous oxides of In or Sn with various other cations. At the same structures, 55 r²SCAN barriers differed in VASP by 0.04 eV (root mean square; 5% of their mean). Against the RPA at the same structures, 227 barriers differed by 14% of their mean in r²SCAN, 8% in HSE06, 7% in DD-PBE0 and 18% in HISS (root mean squares). On average r²SCAN's were 7% lower, and HISS's 7% higher. The following tests are of the same methods in amorphous In–Ga–Zn oxides, and not in this film. At 34 sites r²SCAN's search was repeated with twice the effort and another seed. Of their 50 lowest barriers, 37 stayed within 0.05 eV. The rest moved by a median of 24%, and three several-fold, mostly as the defect began in another form. At the full cutoff and with opposite finite differences, 12 hops' r²SCAN prefactors moved by 0.08 of a decade (root mean square; 20%), but the harmonic approximation itself wasn't tested. Converged again in cells eight times as large, in r²SCAN at the lower cutoff, 61 barriers moved by 0.10 eV (root mean square; 12% of their mean), and most where the defect rearranges the film widely. Nine more had saddles whose filled level lay over r²SCAN's conduction edge or within 0.3 eV of it, and at least four of those ionised. Even with their electrons kept at the defect, the nine fell by 25% on average (17% in HSE06 at those structures), and two by over 75%. ", "lab_check": "Nothing that this method gives for defects in this film has been checked against measurements. Against six measured amorphous oxides with Sn or Mg, HSE06's gaps were on average 31% too narrow, and HISS's and DD-PBE0's 12 and 15% off (root mean squares). What follows is of the same method in oxides of In, Ga and Zn alone. We found no measurement of single hops in a film, or of H⁻'s, so only H⁺'s long-range diffusion was tested. For H⁺ in crystalline In₂O₃, HSE06's diffusivity at 450 °C was 6 times the measured one, within our bar of 30 times, but its activation energy was 44% (0.21 eV) too high, which misses our bar of 25%. In amorphous InGaZnO₄, HSE06's diffusivity (a geometric mean of eight cells) was off from four measured ones by a factor of 12 (from the logarithms' root mean square), within the bar of 30, being about 12 times too low at 100 °C and 19 times too high at 400. Its activation energy was 54% (0.44 eV) over the slope through those four, which misses the bar of 25%, and the other methods' were 46 to 68% over. The search was widened after the first comparison, in which HSE06 had a factor of 14 and 61%. The four are from one study, by way of a later paper's figure, of films rich in H whose ratio we took to be 1:1:1, and don't lie on one line: deuterium's slope up to 200 °C is 0.89 eV, and H's from 300 °C is 1.29. In crystalline ZnO, where we set no bar as measured slopes disagree, HSE06's diffusivity at 300 °C was about 85 times two measured ones, which traps may lower. Models of films' anneals and transistors' drift that were built on like calculations have missed their tests against measurements.", "cell": {"atoms": "In20 Ga10 Sn10 Zn20 O85", "side_Å": 12.06, "film's_density_g/cm³": 6.36}, "site": "cell 2, site 86, an O that was chosen at random, apart from its cell's others", "charges": [{"charge": "+1", "start": {"hydrogen_is": "a hydroxyl", "hydrogen": [{"nearest_O_Å": 0.987, "next_O_Å": 1.71, "between_those_O_Å": 2.66, "nearest_O's_metals": "Ga at 1.91 Å (5 O), In at 2.23 Å (5 O)", "Bader_charge_e": 0.6}]}, "search": "16 relaxations at neighbouring places, 30 NEBs and 33 saddles", "hops": [{"hop": "the proton moves to another O", "saddles_on_the_way": 1, "H_moves_Å": [2.99], "film's_change": {"furthest_move": "Zn by 1.03 Å", "move_over_0.5_Å": "2 Zn, 2 O and 2 In", "bonds_broken": "2 In–O and 4 Zn–O", "bonds_made": "4 In–O and 2 Zn–O"}, "saddle": {"its_unstable_mode_moves_most": "H", "hydrogen": [{"nearest_O_Å": 1.158, "next_O_Å": 1.29, "between_those_O_Å": 2.45, "nearest_O's_metals": "Ga at 1.91 Å (5 O), In at 2.07 Å (5 O), Zn at 2.46 Å (5 O), Zn at 2.48 Å (5 O)", "Bader_charge_e": 0.6}], "atoms_within_3.5_Å_of_the_moving_H_xyz": "H 0.00 0.00 0.00; O -0.51 1.02 -0.21; O 0.60 -1.11 0.27; Ga 2.20 -0.32 -0.38; In -2.06 0.04 -1.15; O 1.98 1.45 0.39; Zn 0.78 1.44 1.87; O 1.47 0.55 -1.97; Ga 0.71 2.07 -1.23; In -1.08 -0.98 2.32; O -1.01 -1.56 -2.11; O -2.65 -0.85 0.64; O -1.18 1.13 2.37; In 0.18 -3.22 -0.19; O 1.07 -0.27 3.05; Zn -2.26 2.13 1.11", "imaginary_wavenumber_cm⁻¹": 582}, "end": {"hydrogen_is": "a hydroxyl", "hydrogen": [{"nearest_O_Å": 0.975, "next_O_Å": 1.87, "between_those_O_Å": 2.6, "nearest_O's_metals": "Ga at 1.92 Å (5 O), In at 2.11 Å (6 O), Zn at 2.23 Å (5 O)", "Bader_charge_e": 0.6}]}, "end_over_the_start_eV": {"r²SCAN": 0.28, "HSE06": 0.42, "DD-PBE0": 0.43, "HISS": 0.52, "HSE06, relaxed": 0.42}, "barrier_eV": {"r²SCAN": 0.59, "HSE06": 0.68, "DD-PBE0": 0.7, "HISS": 0.81, "HSE06, relaxed": 0.68}, "barrier's_range_across_methods": {"eV": 0.22, "percent_of_their_mean": 31}, "zero-point_change_eV": -0.14, "rates": {"100 °C": {"prefactor_THz": 1100.0, "log10_of_the_rate_per_second": {"r²SCAN": 7.0, "HSE06": 5.8, "DD-PBE0": 5.6, "HISS": 4.1, "HSE06, relaxed": 5.9}, "range_in_decades": 2.9, "H's_rate_over_D's": 3.2}, "250 °C": {"prefactor_THz": 390.0, "log10_of_the_rate_per_second": {"r²SCAN": 8.9, "HSE06": 8.0, "DD-PBE0": 7.9, "HISS": 6.8, "HSE06, relaxed": 8.0}, "range_in_decades": 2.1, "H's_rate_over_D's": 2.4}, "400 °C": {"prefactor_THz": 230.0, "log10_of_the_rate_per_second": {"r²SCAN": 9.9, "HSE06": 9.2, "DD-PBE0": 9.2, "HISS": 8.3, "HSE06, relaxed": 9.3}, "range_in_decades": 1.6, "H's_rate_over_D's": 2.0}}}, {"hop": "the proton moves to another O", "saddles_on_the_way": 3, "H_moves_Å": [3.94], "film's_change": {"furthest_move": "In by 0.75 Å", "move_over_0.5_Å": "1 In", "bonds_broken": "1 In–O and 1 Zn–O", "bonds_made": "1 In–O"}, "saddle": {"its_unstable_mode_moves_most": "H", "hydrogen": [{"nearest_O_Å": 1.209, "next_O_Å": 1.25, "between_those_O_Å": 2.45, "nearest_O's_metals": "Ga at 1.92 Å (5 O), Zn at 2.00 Å (5 O), In at 2.30 Å (7 O)", "Bader_charge_e": 0.6}], "atoms_within_3.5_Å_of_the_moving_H_xyz": "H 0.00 0.00 0.00; O 0.25 0.71 -0.94; O -0.44 -0.65 0.98; Zn 0.45 0.87 1.96; Zn -1.34 1.78 -0.37; Ga 0.32 -0.83 -2.09; O 1.53 -1.76 -0.96; O -1.33 -1.66 -1.63; In 0.92 -2.32 1.09; O 1.63 2.12 1.03; In -2.56 -1.37 0.38; O -2.90 0.71 0.58; O -0.98 2.44 1.54; O 2.27 -0.81 1.88; In 1.82 2.36 -1.28; O -2.38 1.14 -1.99; O 3.30 0.86 -0.71", "imaginary_wavenumber_cm⁻¹": 926}, "end": {"hydrogen_is": "a hydroxyl", "hydrogen": [{"nearest_O_Å": 0.972, "next_O_Å": 2.22, "between_those_O_Å": 2.67, "nearest_O's_metals": "Ga at 1.98 Å (5 O), Zn at 2.00 Å (5 O), In at 2.28 Å (7 O)", "Bader_charge_e": 0.6}]}, "end_over_the_start_eV": {"r²SCAN": 0.03, "HSE06": 0.08, "DD-PBE0": 0.08, "HISS": 0.09, "HSE06, relaxed": 0.07}, "barrier_eV": {"r²SCAN": 0.63, "HSE06": 0.71, "DD-PBE0": 0.72, "HISS": 0.79, "HSE06, relaxed": 0.71}, "barrier's_range_across_methods": {"eV": 0.15, "percent_of_their_mean": 22}, "zero-point_change_eV": -0.14, "rates": {"100 °C": {"prefactor_THz": 490.0, "log10_of_the_rate_per_second": {"r²SCAN": 6.1, "HSE06": 5.1, "DD-PBE0": 5.0, "HISS": 4.0, "HSE06, relaxed": 5.1}, "range_in_decades": 2.1, "H's_rate_over_D's": 4.5}, "250 °C": {"prefactor_THz": 140.0, "log10_of_the_rate_per_second": {"r²SCAN": 8.0, "HSE06": 7.3, "DD-PBE0": 7.2, "HISS": 6.5, "HSE06, relaxed": 7.3}, "range_in_decades": 1.5, "H's_rate_over_D's": 2.9}, "400 °C": {"prefactor_THz": 71.0, "log10_of_the_rate_per_second": {"r²SCAN": 9.1, "HSE06": 8.5, "DD-PBE0": 8.5, "HISS": 8.0, "HSE06, relaxed": 8.5}, "range_in_decades": 1.2, "H's_rate_over_D's": 2.3}}}, {"hop": "the proton moves to another O", "saddles_on_the_way": 2, "H_moves_Å": [3.57], "film's_change": {"furthest_move": "In by 0.74 Å", "move_over_0.5_Å": "1 In", "bonds_broken": "1 In–O", "bonds_made": "1 In–O"}, "saddle": {"its_unstable_mode_moves_most": "H", "hydrogen": [{"nearest_O_Å": 1.177, "next_O_Å": 1.23, "between_those_O_Å": 2.38, "nearest_O's_metals": "Ga at 1.83 Å (4 O), In at 2.15 Å (6 O)", "Bader_charge_e": 0.61}], "atoms_within_3.5_Å_of_the_moving_H_xyz": "H 0.00 0.00 0.00; O -1.08 0.16 -0.44; O 1.13 0.15 0.45; Ga -0.19 1.47 -1.37; In 0.30 -0.34 2.37; In -2.01 -1.72 -0.91; O 1.56 1.19 -2.12; O -0.20 2.95 -0.27; O -1.25 1.23 2.40; Sn 2.85 0.97 -0.33; O -0.70 -1.68 -2.53; O -0.64 -2.24 2.27; Zn -1.62 2.85 1.02", "imaginary_wavenumber_cm⁻¹": 641}, "end": {"hydrogen_is": "a hydroxyl", "hydrogen": [{"nearest_O_Å": 0.974, "next_O_Å": 2.24, "between_those_O_Å": 2.79, "nearest_O's_metals": "Ga at 2.05 Å (5 O), In at 2.34 Å (6 O), Sn at 2.35 Å (6 O)", "Bader_charge_e": 0.58}]}, "end_over_the_start_eV": {"r²SCAN": 0.01, "HSE06": 0.07, "DD-PBE0": 0.07, "HISS": 0.09, "HSE06, relaxed": 0.07}, "barrier_eV": {"r²SCAN": 0.79, "HSE06": 0.76, "DD-PBE0": 0.76, "HISS": 0.74, "HSE06, relaxed": 0.76}, "barrier's_range_across_methods": {"eV": 0.05, "percent_of_their_mean": 7}, "zero-point_change_eV": -0.12, "rates": {"100 °C": {"prefactor_THz": 1100.0, "log10_of_the_rate_per_second": {"r²SCAN": 4.3, "HSE06": 4.8, "DD-PBE0": 4.7, "HISS": 5.0, "HSE06, relaxed": 4.8}, "range_in_decades": 0.7, "H's_rate_over_D's": 4.0}, "250 °C": {"prefactor_THz": 400.0, "log10_of_the_rate_per_second": {"r²SCAN": 6.9, "HSE06": 7.3, "DD-PBE0": 7.3, "HISS": 7.4, "HSE06, relaxed": 7.3}, "range_in_decades": 0.5, "H's_rate_over_D's": 2.7}, "400 °C": {"prefactor_THz": 240.0, "log10_of_the_rate_per_second": {"r²SCAN": 8.4, "HSE06": 8.7, "DD-PBE0": 8.7, "HISS": 8.8, "HSE06, relaxed": 8.7}, "range_in_decades": 0.4, "H's_rate_over_D's": 2.2}}}]}, {"charge": "−1", "start": {"hydrogen_is": "H on metal", "hydrogen": [{"nearest_O_Å": 2.465, "its_metals": "Ga at 1.65 Å (4 O)", "Bader_charge_e": -0.47}]}, "search": "43 relaxations at neighbouring places, 21 NEBs and 33 saddles", "ionising": "It can give electrons to the conduction band, as it becomes a hydroxyl. In r²SCAN the lowest such way found has its top 0.91 eV over the start. That is only an upper bound, and has no rate, since the band lies well over its true edge at this k-point.", "hops": [{"hop": "H moves among the metals", "saddles_on_the_way": 2, "H_moves_Å": [3.33], "film's_change": {"furthest_move": "O by 1.75 Å", "move_over_0.5_Å": "2 O and 2 Zn", "bonds_broken": "3 Zn–O", "bonds_made": "1 Zn–O"}, "saddle": {"its_unstable_mode_moves_most": "H", "hydrogen": [{"nearest_O_Å": 2.313, "its_metals": "Zn at 1.57 Å (3 O), Zn at 2.16 Å (5 O)", "Bader_charge_e": -0.43}], "atoms_within_3.5_Å_of_the_moving_H_xyz": "H 0.00 0.00 0.00; Zn -0.70 1.27 -0.60; Zn 0.06 -2.12 -0.44; Ga 1.23 -0.73 1.79; O -0.33 -1.67 1.56; O 0.70 2.55 -0.03; O 1.99 -1.73 0.31; Ga 2.19 1.62 -0.20; O -1.08 0.53 -2.48; O -2.03 -1.93 -0.68; O 2.43 0.73 1.41; In -2.38 -1.52 1.38; O 0.80 -2.09 -2.36; O 0.29 0.59 3.22; O 3.04 0.73 -1.53", "imaginary_wavenumber_cm⁻¹": 66}, "end": {"hydrogen_is": "H on metal", "hydrogen": [{"nearest_O_Å": 2.366, "its_metals": "Zn at 1.55 Å (3 O)", "Bader_charge_e": -0.42}]}, "end_over_the_start_eV": {"r²SCAN": 0.51, "HSE06": 0.55, "DD-PBE0": 0.54, "HISS": 0.4}, "barrier_eV": {"r²SCAN": 0.67, "HSE06": 0.65, "DD-PBE0": 0.64, "HISS": 0.47, "HSE06, relaxed": 0.66}, "barrier's_range_across_methods": {"eV": 0.2, "percent_of_their_mean": 33}, "zero-point_change_eV": 0.05, "rates": {"100 °C": {"prefactor_THz": 0.92, "log10_of_the_rate_per_second": {"r²SCAN": 2.9, "HSE06": 3.2, "DD-PBE0": 3.3, "HISS": 5.7, "HSE06, relaxed": 3.1}, "range_in_decades": 2.7, "H's_rate_over_D's": 1.1}, "250 °C": {"prefactor_THz": 1.3, "log10_of_the_rate_per_second": {"r²SCAN": 5.7, "HSE06": 5.8, "DD-PBE0": 5.9, "HISS": 7.6, "HSE06, relaxed": 5.8}, "range_in_decades": 2.0, "H's_rate_over_D's": 1.0}, "400 °C": {"prefactor_THz": 1.5, "log10_of_the_rate_per_second": {"r²SCAN": 7.2, "HSE06": 7.3, "DD-PBE0": 7.4, "HISS": 8.7, "HSE06, relaxed": 7.3}, "range_in_decades": 1.5, "H's_rate_over_D's": 1.0}}, "notes": ["At the end, relaxing in HSE06 led to another structure, with a move of 0.8 Å, so that has no value."]}, {"hop": "from H on metal to a hydroxyl", "saddles_on_the_way": 2, "H_moves_Å": [3.66], "film's_change": {"furthest_move": "O by 0.68 Å", "move_over_0.5_Å": "1 O and 1 Zn", "bonds_broken": "1 Ga–O"}, "saddle": {"its_unstable_mode_moves_most": "H", "hydrogen": [{"nearest_O_Å": 1.481, "its_metals": "Ga at 1.61 Å (4 O), Zn at 1.66 Å (3 O)", "Bader_charge_e": -0.16}], "atoms_within_3.5_Å_of_the_moving_H_xyz": "H 0.00 0.00 0.00; O 0.32 1.08 0.96; Ga 1.53 -0.35 -0.36; Zn -1.09 -1.09 -0.62; O -1.94 0.75 -1.10; In -0.90 2.35 -0.20; O 1.93 -1.12 1.31; Zn 0.82 0.19 2.67; O -1.03 -2.49 0.85; O 2.75 1.07 -0.28; Ga 0.68 -2.48 1.72; O -2.71 0.40 1.75; O 2.52 -1.28 -1.61; O -1.66 -1.57 -2.40; Zn -1.48 0.32 -3.09; O 1.03 3.27 -0.51; O -0.26 -1.31 3.22", "imaginary_wavenumber_cm⁻¹": 933}, "end": {"hydrogen_is": "a hydroxyl", "hydrogen": [{"nearest_O_Å": 0.998, "next_O_Å": 1.59, "between_those_O_Å": 2.58, "nearest_O's_metals": "Zn at 2.03 Å (5 O), In at 2.17 Å (5 O)", "Bader_charge_e": 0.6}], "trapped_electrons": {"of_the_highest_filled_level": "Ga with 3 O has 23% (and gains 0.71 e), Zn with 3 O has 16% (and gains 0.38 e)", "closest_of_those_metals": "Ga–Zn at 2.37 Å, against 3.14 in the perfect film"}}, "end_over_the_start_eV": {"r²SCAN": -0.06, "HSE06": -0.11, "DD-PBE0": -0.1, "HISS": -0.05, "HSE06, relaxed": -0.12}, "barrier_eV": {"r²SCAN": 1.76, "HSE06": 1.8, "DD-PBE0": 1.81, "HISS": 1.85, "HSE06, relaxed": 1.81}, "barrier's_range_across_methods": {"eV": 0.09, "percent_of_their_mean": 5}, "zero-point_change_eV": -0.01, "rates": {"100 °C": {"prefactor_THz": 79.0, "log10_of_the_rate_per_second": {"HSE06": -10.4, "DD-PBE0": -10.5, "HISS": -11.1, "HSE06, relaxed": -10.5}, "range_in_decades": 0.7, "H's_rate_over_D's": 1.9}, "250 °C": {"prefactor_THz": 64.0, "log10_of_the_rate_per_second": {"HSE06": -3.5, "DD-PBE0": -3.6, "HISS": -4.0, "HSE06, relaxed": -3.6}, "range_in_decades": 0.5, "H's_rate_over_D's": 1.5}, "400 °C": {"prefactor_THz": 61.0, "log10_of_the_rate_per_second": {"HSE06": 0.3, "DD-PBE0": 0.2, "HISS": -0.1, "HSE06, relaxed": 0.2}, "range_in_decades": 0.4, "H's_rate_over_D's": 1.4}}, "notes": ["At the saddle, in r²SCAN, the highest filled level lies over the conduction edge or within 0.3 eV of it, so in a larger cell the band may take its electrons.", "At the end, in r²SCAN, the highest filled level lies over the conduction edge or within 0.3 eV of it, so in a larger cell the band may take its electrons."]}], "notes": ["It also shifts to and from a neighbouring place, over less than 0.2 eV and with too low a barrier back to count as a hop."]}], "note_on_the_runs": "A run of rough relaxations has up to four, with the time of all and the steps of the longest.", "run_times": ["rough r²SCAN relaxations of a search, in our DFT code, 16 runs (146 atoms): 209 to 1,411 s each on 4 vCPUs (AMD EPYC, Intel Xeon).", "rough r²SCAN bands, with their saddles and descents, in our DFT code, 51 runs (146 atoms): 149 to 4,344 s each on 4 vCPUs (AMD EPYC, AMD EPYC 9755, Intel Xeon).", "r²SCAN saddle search and single point, in our DFT code, 6 runs (146 atoms): 152 to 613 s each on 8 vCPUs (AMD EPYC, Intel Xeon).", "single points in HSE06, DD-PBE0, HISS, with the search for lower states, in our DFT code, 10 runs (146 atoms): 36 to 103 s each on one H100.", "HSE06 saddle search and single point, in our DFT code, 5 runs (146 atoms): 26 to 29 s each on one H100.", "r²SCAN relaxation and single point, in our DFT code, 5 runs (146 atoms): 238 to 888 s each on 8 vCPUs (Intel Xeon).", "HSE06 relaxation and single point, in our DFT code, 5 runs (146 atoms): 21 to 31 s each on one H100.", "the whole cell's rough r²SCAN force constants, by finite differences, in our DFT code, 7 runs (146 atoms): 139 to 168 s each on one H100."]}